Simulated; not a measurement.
{"material": "Zr₃Cu₄Si₂ on InAlAs₂(001)", "family": "metallic compounds on III–V and II–VI semiconductors", "design": {"semiconductor": "InAlAs2", "face": "(001)", "contact": "Zr3Cu4Si2"}, "name": "Zr₃Cu₄Si₂ on InAlAs₂(001)", "semiconductor": "InAlAs2", "semiconductor_face": "(001)", "contact": "Zr3Cu4Si2", "contact_structure": "relaxed from COD 1539121", "contact_space_group": "P-62m", "spin": "none, so any magnetic order is left out", "terminating_element": null, "segregated_element": null, "method": "Periodic cells of alternating semiconductor and contact, each with two interfaces and its own orientation of the contact, which takes the strain. The learned potential PET-MAD chose each cell's endings and arrangement. Our DFT code then relaxed all but the semiconductor's middle in r²SCAN (PAW, 480 eV). A barrier joins r²SCAN's Fermi level to the bulk's HSE06 band edges through the electrostatic potential in that middle, with spin–orbit coupling in the valence edge. It and the interface energy are means of the cell's two interfaces. The interface energy is against the bulk semiconductor and the strained contact, whose strain energy is the learned potential's, at the chemical potentials given, which are in the middle of any range that is left free, and against the pure element for any added atoms. That with no reservoir has each cell at the potentials that favour it least, of those that the two crystals allow with the difference between the two mixed elements held as given. A relaxation has settled once its forces are under 0.12 eV/Å and the next step promises under 0.03 eV, or once they are under 0.35 eV/Å and two steps have gained under 0.03 eV.", "check_against_measurements": {"summary": "This method failed its comparison with measurements on such contacts. Against 47 published barriers of cleanly laid contacts on III–V crystals, nearly all pure metals and two on an antimony-covered face, it was 0.30 eV off (root mean square), and 0.19 eV too low on average. The difference between two contacts on one crystal was 0.22 eV off, which is worse than the 0.17 eV of predicting none, though the difference between two semiconductors under one metal did beat that. These compounds, the ordered alloys and interface energies are unchecked. So these values are this method's, and aren't known to be a real contact's.", "properties": {}}, "notes": ["with one cell, the barrier is that of the arrangement found, and another search could give a different one", "arsenic's chemical potential is against its layers as r²SCAN relaxed them, which lie much further apart than in grey arsenic", "every interface is clean and at 0 K; the search lets the outer 3 to 4 Å of each crystal mix, which for a reactive metal can take up most or all of the contact, as that may be only 11 Å thick", "the search is short and can miss the lowest arrangement, and the barriers have no image lowering or band bending", "the k-mesh is shifted to leave out the zone's centre, so states at a band's very edge aren't sampled; a negative barrier means that the Fermi level lies in the band, and its size is rough", "VASP supplied the band edges' small steps from the k-mesh to the true extrema, and the spin–orbit shift", "the two mixed elements' chemical potentials differ as the energies of formation of InAs and AlAs do, or as nearly as the contact allows", "InAlAs₂ is an ordered crystal, which stands for the alloy with equal parts"], "caution": "Some of these results are doubtful; see the notes after them.", "electron_barrier_eV": 0.62, "hole_barrier_eV": 0.74, "hse06_band_gap_eV": 1.36, "interface_energy_J_per_m2": 0.39, "interface_energy_with_no_reservoir_J_per_m2": 1.41, "values_are": "means over the cells", "cells_without_a_result": 0, "barrier_standard_error_eV": 0.14, "barrier_standard_error_is": "from the 0.14 eV by which such a contact's cells usually scatter", "chemical_potentials_against_the_elements_eV": {"In": -0.37, "Al": -0.85, "As": -0.37, "Zr": -0.57, "Cu": -0.42, "Si": -0.85}, "cells": [{"contact_face": "(10-10)", "contact_strains_percent": [4.2, -1.5], "area_angstrom2": 103.6, "formula": "Al23As55Cu32In24Si16Zr33", "electron_barrier_eV": 0.62, "hole_barrier_eV": 0.74, "interface_energy_J_per_m2": 0.39, "k_mesh": [4, 2, 1], "largest_force_eV_per_angstrom": 0.033, "relaxation_settled": true, "thickest_mixed_layer_angstrom": 1.2, "contact_atoms": 81, "contact_atoms_over_3.6_angstrom_from_the_semiconductors": 48, "structure_from_the_learned_potential": {"lattice_angstrom": [[8.311, 0.0, 0.0], [0.0, 12.467, 0.0], [2.149, -4.129, 37.118]], "species": ["Zr", "Zr", "Cu", "Cu", "Cu", "Cu", "Zr", "Zr", "Cu", "Cu", "Cu", "Cu", "Cu", "Cu", "Cu", "Cu", "Si", "Si", "Si", "Si", "Zr", "Zr", "Zr", "Zr", "Zr", "Zr", "Zr", "Zr", "As", "As", "As", "As", "As", "As", "As", "As", "In", "In", "In", "In", "In", "In", "As", "As", "As", "As", "As", "As", "Al", "Al", "Al", "Al", "Al", "Al", "As", "As", "As", "As", "As", "As", "In", "In", "In", "In", "In", "In", "As", "As", "As", "As", "As", "As", "Al", "Al", "Al", "Al", "Al", "Al", "As", "As", "As", "As", "As", "As", "In", "In", "In", "In", "In", "In", "As", "As", "As", "As", "As", "As", "Al", "Al", "Al", "Al", "Al", "Al", "As", "As", "As", "As", "As", "As", "In", "In", "In", "In", "In", "In", "As", "As", "As", "As", "As", "Al", "As", "Al", "Al", "Al", "Zr", "Al", "As", "As", "As", "Zr", "As", "As", "Zr", "Zr", "Zr", "Zr", "Zr", "Zr", "Zr", "Si", "Si", "Si", "Si", "Cu", "Cu", "Cu", "Cu", "Cu", "Cu", "Zr", "Cu", "Zr", "Cu", "Cu", "Zr", "Zr", "Cu", "Cu", "Cu", "Cu", "Cu", "Cu", "Cu", "Si", "Si", "Si", "Si", "Zr", "Zr", "Zr", "Zr", "Zr", "Zr", "Zr", "Zr", "Si", "Si", "Si", "Si", "Cu", "Cu", "Cu", "Cu"], "cartesian_positions_angstrom": [[6.254, 11.215, -16.419], [2.096, 11.216, -16.417], [0.022, 8.989, -16.424], [4.178, 8.992, -16.427], [2.104, 7.442, -16.408], [6.256, 7.435, -16.422], [2.098, 4.829, -16.291], [6.253, 4.818, -16.287], [4.174, 2.788, -16.258], [0.022, 2.788, -16.257], [2.1, 1.424, -16.117], [6.256, 1.428, -16.127], [4.181, 0.473, -15.122], [0.021, 0.473, -15.124], [4.18, 6.753, -15.122], [0.022, 6.753, -15.117], [0.019, 10.639, -14.765], [4.176, 10.639, -14.766], [4.174, 4.421, -14.555], [0.022, 4.422, -14.554], [2.097, 8.83, -14.229], [6.252, 8.826, -14.237], [2.095, 2.618, -13.532], [6.252, 2.618, -13.536], [6.255, 5.812, -13.182], [2.1, 5.813, -13.182], [6.252, 11.822, -13.156], [2.096, 11.824, -13.156], [4.173, 1.016, -12.79], [0.016, 1.016, -12.79], [4.177, 7.566, -12.775], [0.02, 7.565, -12.773], [0.018, 10.007, -12.377], [4.175, 10.007, -12.378], [4.177, 4.177, -12.169], [0.022, 4.178, -12.169], [6.236, 1.983, -10.432], [2.08, 1.981, -10.434], [6.23, 6.133, -10.218], [2.075, 6.132, -10.218], [6.242, 11.192, -10.078], [2.086, 11.194, -10.077], [4.158, 2.033, -8.704], [8.316, 2.03, -8.702], [4.164, 10.392, -8.601], [0.008, 10.392, -8.601], [4.156, 6.226, -8.569], [8.311, 6.227, -8.568], [0.006, -0.006, -7.243], [8.311, 4.112, -7.281], [8.314, 8.316, -7.248], [4.16, -0.004, -7.246], [4.154, 4.112, -7.281], [4.158, 8.314, -7.249], [6.237, 0.013, -5.897], [6.233, 4.138, -5.92], [6.235, 8.319, -5.902], [2.084, 0.012, -5.897], [2.077, 4.138, -5.918], [2.081, 8.318, -5.902], [6.233, 10.389, -4.298], [6.233, 2.078, -4.298], [6.233, 6.233, -4.298], [2.078, 10.389, -4.298], [2.078, 2.078, -4.298], [2.078, 6.233, -4.298], [0.0, 10.389, -2.695], [0.0, 2.078, -2.695], [0.0, 6.233, -2.695], [4.156, 10.389, -2.695], [4.156, 2.078, -2.695], [4.156, 6.233, -2.695], [0.0, 0.0, -1.348], [8.311, 4.156, -1.348], [8.311, 8.311, -1.348], [4.156, 0.0, -1.348], [4.156, 4.156, -1.348], [4.156, 8.311, -1.348], [6.233, 0.0, 0.0], [6.233, 4.156, 0.0], [6.233, 8.311, 0.0], [2.078, 0.0, 0.0], [2.078, 4.156, 0.0], [2.078, 8.311, 0.0], [6.233, 10.389, 1.603], [6.233, 2.078, 1.603], [6.233, 6.233, 1.603], [2.078, 10.389, 1.603], [2.078, 2.078, 1.603], [2.078, 6.233, 1.603], [0.0, 10.389, 3.206], [0.0, 2.078, 3.206], [0.0, 6.233, 3.206], [4.156, 10.389, 3.206], [4.156, 2.078, 3.206], [4.156, 6.233, 3.206], [0.0, 0.0, 4.554], [8.311, 4.156, 4.554], [8.311, 8.311, 4.554], [4.156, 0.0, 4.554], [4.156, 4.156, 4.554], [4.156, 8.311, 4.554], [6.186, 0.03, 5.9], [6.2, 4.208, 5.901], [6.228, 8.381, 5.921], [2.122, -0.089, 5.939], [2.107, 4.12, 5.895], [2.09, 8.235, 5.924], [5.728, 2.133, 7.472], [6.151, 6.295, 7.492], [6.183, 10.468, 7.536], [2.399, 2.031, 7.48], [2.215, 6.152, 7.549], [2.177, 10.264, 7.57], [8.201, 1.972, 8.359], [0.002, 6.333, 9.013], [8.321, 10.464, 9.217], [4.205, 10.584, 9.294], [4.23, 6.206, 9.269], [-0.012, 3.97, 9.67], [3.998, 2.503, 9.745], [8.192, 0.353, 10.122], [3.449, 8.353, 10.278], [0.892, 8.283, 10.463], [6.268, 9.018, 10.783], [1.886, 2.743, 11.065], [6.518, 2.984, 11.316], [6.285, 12.181, 11.64], [2.067, 0.214, 11.758], [4.216, 4.673, 11.771], [6.304, 6.517, 11.902], [2.191, 6.548, 12.003], [3.973, 10.764, 12.103], [0.263, 10.692, 12.185], [0.179, 4.733, 12.298], [4.387, 1.537, 12.602], [8.234, 1.491, 13.031], [4.265, 7.764, 13.248], [0.034, 7.765, 13.276], [6.281, 9.639, 13.528], [2.226, 3.278, 13.51], [6.311, 3.438, 13.664], [2.162, 9.546, 13.718], [6.344, 11.932, 14.085], [2.126, 11.912, 14.126], [6.304, 5.711, 14.189], [2.228, 5.596, 14.213], [4.234, 0.383, 15.164], [6.321, 1.739, 15.299], [4.202, 3.799, 15.316], [2.158, 1.73, 15.337], [0.158, 3.796, 15.36], [6.308, 8.013, 15.404], [0.086, 0.303, 15.374], [0.035, 10.161, 15.408], [4.271, 10.21, 15.405], [2.172, 7.956, 15.465], [0.102, 6.404, 15.462], [4.252, 6.419, 15.462], [2.191, 11.985, 16.693], [2.182, 5.689, 16.714], [6.295, 11.982, 16.69], [6.324, 5.702, 16.694], [2.166, 9.629, 17.189], [2.19, 3.328, 17.177], [6.313, 9.623, 17.211], [6.316, 3.331, 17.122], [0.09, 1.536, 17.674], [0.09, 7.812, 17.618], [4.255, 1.496, 17.615], [4.243, 7.811, 17.616], [0.096, 10.874, 18.572], [0.081, 4.673, 18.483], [4.235, 10.866, 18.586], [4.266, 4.667, 18.493], [2.172, 0.231, 19.01], [2.17, 6.494, 18.946], [6.321, 0.227, 19.009], [6.323, 6.505, 18.942], [2.184, 2.583, 19.442], [2.172, 8.884, 19.488], [6.317, 2.589, 19.421], [6.327, 8.887, 19.494]]}, "structure_relaxed_in_r2scan": {"lattice_angstrom": [[8.311, 0.0, 0.0], [0.0, 12.467, 0.0], [2.151, -4.115, 37.166]], "species": ["Zr", "Zr", "Cu", "Cu", "Cu", "Cu", "Zr", "Zr", "Cu", "Cu", "Cu", "Cu", "Cu", "Cu", "Cu", "Cu", "Si", "Si", "Si", "Si", "Zr", "Zr", "Zr", "Zr", "Zr", "Zr", "Zr", "Zr", "As", "As", "As", "As", "As", "As", "As", "As", "In", "In", "In", "In", "In", "In", "As", "As", "As", "As", "As", "As", "Al", "Al", "Al", "Al", "Al", "Al", "As", "As", "As", "As", "As", "As", "In", "In", "In", "In", "In", "In", "As", "As", "As", "As", "As", "As", "Al", "Al", "Al", "Al", "Al", "Al", "As", "As", "As", "As", "As", "As", "In", "In", "In", "In", "In", "In", "As", "As", "As", "As", "As", "As", "Al", "Al", "Al", "Al", "Al", "Al", "As", "As", "As", "As", "As", "As", "In", "In", "In", "In", "In", "In", "As", "As", "As", "As", "As", "Al", "As", "Al", "Al", "Al", "Zr", "Al", "As", "As", "As", "Zr", "As", "As", "Zr", "Zr", "Zr", "Zr", "Zr", "Zr", "Zr", "Si", "Si", "Si", "Si", "Cu", "Cu", "Cu", "Cu", "Cu", "Cu", "Zr", "Cu", "Zr", "Cu", "Cu", "Zr", "Zr", "Cu", "Cu", "Cu", "Cu", "Cu", "Cu", "Cu", "Si", "Si", "Si", "Si", "Zr", "Zr", "Zr", "Zr", "Zr", "Zr", "Zr", "Zr", "Si", "Si", "Si", "Si", "Cu", "Cu", "Cu", "Cu"], "cartesian_positions_angstrom": [[6.248, 11.267, -16.455], [2.093, 11.274, -16.454], [0.017, 8.965, -16.459], [4.172, 8.965, -16.459], [2.096, 7.398, -16.421], [6.249, 7.396, -16.437], [2.094, 4.794, -16.248], [6.247, 4.788, -16.244], [4.17, 2.77, -16.238], [0.015, 2.769, -16.233], [2.093, 1.447, -15.982], [6.248, 1.445, -15.996], [4.173, 0.448, -15.116], [0.013, 0.448, -15.114], [4.173, 6.717, -15.13], [0.014, 6.72, -15.125], [0.015, 10.617, -14.819], [4.171, 10.617, -14.82], [4.169, 4.398, -14.498], [0.015, 4.4, -14.498], [2.093, 8.819, -14.296], [6.247, 8.817, -14.298], [2.091, 2.643, -13.439], [6.249, 2.643, -13.444], [6.247, 5.839, -13.148], [2.092, 5.839, -13.149], [6.247, 11.83, -13.196], [2.093, 11.831, -13.197], [4.171, 1.0, -12.76], [0.013, 0.998, -12.758], [4.17, 7.591, -12.779], [0.014, 7.591, -12.778], [0.014, 10.011, -12.411], [4.171, 10.011, -12.41], [4.17, 4.237, -12.069], [0.014, 4.236, -12.069], [6.239, 2.058, -10.438], [2.083, 2.058, -10.436], [6.237, 6.186, -10.219], [2.083, 6.186, -10.22], [6.239, 11.198, -10.114], [2.083, 11.197, -10.114], [4.161, 2.027, -8.694], [8.315, 2.028, -8.693], [4.161, 10.399, -8.629], [0.005, 10.399, -8.629], [4.16, 6.233, -8.563], [8.316, 6.233, -8.564], [0.003, -0.008, -7.248], [8.314, 4.106, -7.28], [8.315, 8.325, -7.247], [4.159, -0.009, -7.248], [4.159, 4.106, -7.28], [4.159, 8.326, -7.247], [6.236, 0.006, -5.893], [6.236, 4.141, -5.915], [6.236, 8.32, -5.901], [2.081, 0.006, -5.893], [2.081, 4.141, -5.915], [2.081, 8.32, -5.901], [6.233, 10.389, -4.298], [6.233, 2.078, -4.298], [6.233, 6.233, -4.298], [2.078, 10.389, -4.298], [2.078, 2.078, -4.298], [2.078, 6.233, -4.298], [0.0, 10.389, -2.695], [0.0, 2.078, -2.695], [0.0, 6.233, -2.695], [4.156, 10.389, -2.695], [4.156, 2.078, -2.695], [4.156, 6.233, -2.695], [0.0, 0.0, -1.348], [8.311, 4.156, -1.348], [8.311, 8.311, -1.348], [4.156, 0.0, -1.348], [4.156, 4.156, -1.348], [4.156, 8.311, -1.348], [6.233, 0.0, 0.0], [6.233, 4.156, 0.0], [6.233, 8.311, 0.0], [2.078, 0.0, 0.0], [2.078, 4.156, 0.0], [2.078, 8.311, 0.0], [6.233, 10.389, 1.603], [6.233, 2.078, 1.603], [6.233, 6.233, 1.603], [2.078, 10.389, 1.603], [2.078, 2.078, 1.603], [2.078, 6.233, 1.603], [0.0, 10.389, 3.206], [0.0, 2.078, 3.206], [0.0, 6.233, 3.206], [4.156, 10.389, 3.206], [4.156, 2.078, 3.206], [4.156, 6.233, 3.206], [0.0, 0.0, 4.554], [8.311, 4.156, 4.554], [8.311, 8.311, 4.554], [4.156, 0.0, 4.554], [4.156, 4.156, 4.554], [4.156, 8.311, 4.554], [6.19, 0.05, 5.898], [6.203, 4.244, 5.887], [6.228, 8.393, 5.919], [2.111, -0.086, 5.922], [2.102, 4.109, 5.869], [2.095, 8.259, 5.917], [5.765, 2.172, 7.446], [6.171, 6.321, 7.514], [6.188, 10.481, 7.542], [2.365, 2.026, 7.474], [2.242, 6.145, 7.502], [2.193, 10.291, 7.572], [8.198, 2.038, 8.427], [0.057, 6.357, 8.966], [8.346, 10.454, 9.188], [4.205, 10.615, 9.277], [4.22, 6.23, 9.256], [0.121, 4.025, 9.749], [4.03, 2.473, 9.578], [8.138, 0.312, 10.083], [3.5, 8.371, 10.284], [0.91, 8.254, 10.488], [6.293, 9.138, 10.828], [2.043, 2.773, 11.138], [6.56, 2.968, 11.377], [6.278, 12.115, 11.571], [2.087, 0.265, 11.755], [4.296, 4.71, 11.803], [6.332, 6.566, 11.906], [2.183, 6.52, 12.03], [3.961, 10.762, 12.121], [0.279, 10.72, 12.194], [0.172, 4.658, 12.419], [4.464, 1.527, 12.635], [8.255, 1.484, 13.066], [4.274, 7.781, 13.262], [0.035, 7.778, 13.282], [6.29, 9.65, 13.576], [2.247, 3.259, 13.567], [6.32, 3.42, 13.713], [2.166, 9.533, 13.7], [6.334, 11.946, 14.082], [2.124, 11.931, 14.154], [6.29, 5.709, 14.195], [2.22, 5.582, 14.248], [4.239, 0.403, 15.175], [6.338, 1.722, 15.365], [4.225, 3.778, 15.364], [2.15, 1.716, 15.394], [0.136, 3.794, 15.412], [6.306, 8.02, 15.43], [0.085, 0.299, 15.393], [0.068, 10.171, 15.456], [4.245, 10.242, 15.442], [2.174, 7.963, 15.48], [0.093, 6.379, 15.439], [4.25, 6.386, 15.452], [2.184, 11.956, 16.764], [2.179, 5.659, 16.735], [6.315, 11.964, 16.75], [6.321, 5.668, 16.721], [2.168, 9.606, 17.239], [2.192, 3.29, 17.221], [6.311, 9.618, 17.236], [6.308, 3.292, 17.187], [0.092, 1.463, 17.728], [0.077, 7.77, 17.585], [4.243, 1.431, 17.675], [4.251, 7.776, 17.583], [0.094, 10.797, 18.692], [0.087, 4.652, 18.53], [4.236, 10.791, 18.703], [4.251, 4.65, 18.55], [2.169, 0.189, 19.082], [2.169, 6.494, 18.954], [6.318, 0.188, 19.074], [6.32, 6.494, 18.955], [2.178, 2.548, 19.484], [2.161, 8.862, 19.52], [6.314, 2.552, 19.467], [6.321, 8.867, 19.517]]}}], "notes_on_the_results": {"notes": ["in cell 1 the two interfaces together are rich in the semiconductor's anions, as the search could choose among a face's endings and add atoms; a real contact with fewer to draw on could have another barrier", "the search could add or remove atoms at the chemical potentials given, as if from a reservoir, and the interface energy includes what that gained; had the two crystals been their only source, with pure elements left over or the alloy's proportions shifted, the same cells would give 1.41 J/m², or less if those elements reacted in turn", "along (001) this ordered alloy is a stack of pure planes, and the search tried only three of each face's four endings, so which parent compound's layer meets the contact, and a surplus of up to a plane, may come from that limit or from only a slight preference"]}, "run_times": ["structure search with the learned potential PET-MAD (183 atoms): 1,286 s on 16 vCPUs (AMD EPYC).", "r²SCAN relaxation in our DFT code (183 atoms): 562 s on 16 vCPUs (Intel Xeon).", "r²SCAN single point in our DFT code (183 atoms): 472 s on 60 vCPUs (AMD EPYC)."]}